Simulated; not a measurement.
{"material": "amorphous SiO₂/largely crystalline HfO₂ with an oxide layer of 75% Zr and 25% Al", "family": "dipole layers between amorphous silica and largely crystalline hafnia", "design": {"dopant": "Zr", "codopant": "Al", "share": 25}, "added_cations_1e14_per_cm2": {"Al": 1.81, "Zr": 5.44}, "method": "Learned potentials made this structure. NEP89 quenched the two films, and PET-MAD relaxed them, and then, with every mass set to 25 u, melted the middle of the stack at 5000 K, held it at 3200 K for 4.5 ps, cooled it to 1400 K in 9 ps and then to 100 K, and relaxed it. r²SCAN at 500 eV (PAW, Γ point, dipole correction) then relaxed it for up to 12 steps, towards 0.12 eV/Å. Atoms tagged 0 stayed where the potentials put them, and those tagged 2 moved as one body. The undoped stacks' and crystalline oxides' values were calculated beforehand in the DFT code, with the same PAW files. A threshold shift is the vacuum step of a blank, which is the same stack with a layer of HfO₂, less this stack's.", "check_against_measurements": "This method missed its check: for six elements, differences between mean shifts were 0.32 V off, where 0.25 was allowed and predicting no change gives 0.44. That supports a large change's direction, and not its size. The other quantities are unchecked. Measured with Al alone, in other stacks: +40 mV for each 10¹⁴/cm² (Suarez-Segovia et al., IEEE Electron Device Letters), and +0.12 V for 0.56 nm of its oxide (Zheng et al., IEEE Transactions on Electron Devices, 2022). No measured shift was compared for Zr.", "limits": "There is no silicon channel, gate metal or fixed charge, and the layer was put at the interface by hand. The potentials have no explicit long-range electrostatics. PET-MAD's energies favour large dipoles more than r²SCAN's do, so it probably exaggerates differences between layers. The slab's free faces can set its gap. The melt's height is fixed by an assumed volume for each oxide, which the added thickness mostly repeats.", "note": "This is one small glass. Its step scatters from glass to glass by 0.6 to 1.2 V, depending on the layer, so only the mean of many is a prediction. A state's shares are as the DFT code divides it among the atoms, and another division would give other shares.", "zero_of_the_shifts": "The blank only adds HfO₂ to HfO₂, which should shift nothing, yet its vacuum step lies 0.26 ± 0.05 V from that of the stack with no layer, for an unknown cause. So the zero of these shifts is unsure by about that much, and those from the blank were mostly more negative than the measured ones. This layer's mean shift is negative from the blank and positive from the stack with no layer, so the calculation doesn't show which way it moves a threshold.", "threshold_shift_of_all_cells_V": {"mean": -0.049, "standard_error": 0.066, "cells": 128, "mean_from_the_stack_with_no_layer": 0.216}, "r2SCAN": {"vacuum_step_hafnia_less_silica_eV": -2.482, "slab_gap_eV": 4.173, "highest_filled_state_shares": {"O": 0.95, "Si": 0.01, "Hf": 0.02, "Zr": 0.01, "Al": 0.0}, "lowest_empty_state_shares": {"O": 0.39, "Si": 0.0, "Hf": 0.61, "Zr": 0.0, "Al": 0.0}, "threshold_shift_V": 0.864, "largest_force_left_eV_per_angstrom": 0.111, "dopants": {"Al": {"effective_coordination_number": 3.97, "oxygen_bond_angstrom": 1.768, "share_of_its_oxygens_on_Si": 0.12, "share_of_its_oxygens_on_Hf": 0.75}, "Zr": {"effective_coordination_number": 4.44, "oxygen_bond_angstrom": 2.006, "share_of_its_oxygens_on_Si": 0.39, "share_of_its_oxygens_on_Hf": 0.43}}, "Si_O_Si_bridges": 43, "oxygens_on_one_Si": 10, "O_O_bonds": 0}, "structure_from_the_learned_potentials": {"cell_angstrom": [10.5, 10.5, 29.0], "elements": "O O O O Si O Si O O O O O Si O O Si Si Si O Si Si O O O Si O Si O O Si O O O Si O O O O O Si Si O O Si O O O O O Si Si O O O O O O Si Si O Si O O O Si Si O O Si O O Si O O Hf Hf O O O O O O O O O Hf Hf O Hf O Hf Hf Hf Hf O O Hf O Hf O O O O O O O O Hf Hf O Hf Hf Hf O O O Hf O O O O O O Hf O Hf O O O O O O Hf Hf O O O Hf O O O O Hf Hf Zr Zr O O Zr Al O O O Al O Zr O O O O O O Zr O O O Zr", "tags": "10110000110111101011100100001110110111110001000101110100000011100101001011211212112221121211122221221211121222221122222121121111121221211112221211111111111111111111111", "positions_angstrom": [[3.048, 6.005, 10.608], [8.443, 6.073, 7.772], [4.864, 4.247, 11.285], [4.07, 8.371, 10.147], [9.724, 2.888, 8.253], [2.887, 0.908, 7.957], [4.263, 3.494, 6.925], [10.034, 6.24, 5.762], [0.688, 9.31, 10.116], [1.007, 1.105, 11.671], [4.219, 4.968, 6.258], [8.998, 6.352, 10.371], [3.774, 1.698, 9.043], [5.57, 6.28, 9.826], [6.932, 10.229, 14.595], [7.697, 0.242, 5.783], [3.459, 1.462, 14.618], [8.454, 5.959, 6.138], [6.861, 1.805, 10.825], [2.305, 2.089, 11.739], [3.315, 4.788, 11.643], [3.634, 6.554, 8.12], [2.22, 6.694, 5.956], [8.72, 0.496, 11.886], [1.938, 1.7, 6.871], [7.77, 4.581, 5.548], [6.352, 8.117, 6.042], [4.83, 7.526, 5.898], [7.019, 5.589, 11.966], [5.996, 0.516, 10.373], [7.343, 4.458, 9.662], [3.028, 2.708, 6.169], [8.918, 8.757, 8.84], [8.696, 5.311, 9.175], [8.655, 2.882, 7.065], [9.217, 1.978, 9.555], [4.599, 8.196, 12.856], [3.11, 5.258, 13.172], [3.239, 1.573, 10.534], [8.485, 1.86, 11.025], [7.491, 9.409, 8.426], [9.236, 10.458, 5.339], [0.541, 7.594, 7.856], [1.05, 9.942, 11.595], [6.641, 9.567, 5.31], [3.904, 3.24, 8.517], [10.012, 4.357, 8.888], [6.902, 9.8, 9.849], [6.643, 8.289, 7.625], [4.058, 6.834, 9.649], [6.166, 5.047, 10.683], [2.578, 9.568, 11.899], [7.672, 0.173, 7.417], [9.362, 5.918, 12.964], [0.144, 10.117, 7.624], [0.609, 8.67, 5.455], [5.844, 3.1, 6.754], [0.024, 8.908, 8.704], [0.727, 7.261, 6.256], [7.322, 1.73, 5.23], [8.357, 6.533, 11.856], [0.307, 3.899, 14.5], [2.138, 3.668, 11.387], [1.306, 0.767, 5.699], [0.179, 10.134, 5.994], [4.085, 9.088, 11.623], [0.671, 2.4, 7.672], [0.115, 9.347, 12.765], [3.73, 6.478, 6.522], [7.495, 7.1, 5.496], [5.197, 0.974, 9.049], [7.357, 3.101, 6.137], [5.15, 5.244, 20.012], [4.771, 2.24, 15.256], [7.496, 7.103, 23.342], [1.115, 3.428, 19.688], [2.673, 5.214, 16.371], [8.644, 1.853, 23.769], [7.762, 3.798, 17.863], [8.97, 3.604, 21.956], [7.837, 5.466, 19.757], [0.187, 6.953, 18.059], [3.394, 5.349, 23.767], [0.996, 3.6, 21.764], [0.957, 8.852, 23.722], [1.056, 0.118, 19.622], [8.938, 1.942, 18.076], [8.645, 8.851, 23.77], [6.495, 3.652, 19.628], [6.245, 3.605, 21.757], [10.363, 7.914, 16.222], [3.848, 1.873, 18.691], [1.282, 7.365, 19.678], [7.496, 3.603, 23.343], [3.4, 8.856, 23.766], [6.204, 8.854, 23.711], [4.836, 8.855, 22.236], [10.315, 3.616, 18.109], [10.088, 8.854, 22.247], [3.399, 1.854, 23.765], [4.476, 8.58, 16.422], [3.715, 3.603, 21.948], [5.256, 3.256, 17.974], [2.835, 3.808, 18.692], [10.446, 8.905, 20.108], [3.72, 7.104, 21.956], [0.684, 6.84, 14.888], [4.835, 1.855, 22.236], [7.499, 0.102, 23.343], [0.955, 1.855, 23.724], [10.087, 1.854, 22.248], [2.249, 3.602, 23.346], [6.732, 10.384, 19.523], [6.682, 7.543, 14.736], [8.968, 7.106, 21.951], [6.199, 5.354, 23.714], [2.249, 7.103, 23.347], [6.246, 7.102, 21.755], [0.998, 7.106, 21.762], [3.072, 6.935, 18.614], [3.719, 0.106, 21.949], [10.255, 1.841, 20.081], [8.036, 8.062, 12.192], [2.254, 0.103, 23.348], [9.228, 9.438, 15.385], [3.875, 8.965, 18.26], [7.598, 1.831, 19.612], [7.653, 8.631, 19.62], [5.086, 2.046, 20.196], [0.952, 5.358, 23.715], [2.692, 0.264, 18.009], [8.642, 5.356, 23.766], [4.833, 5.353, 22.238], [4.02, 5.292, 17.792], [6.203, 1.856, 23.71], [2.393, 9.059, 19.76], [0.212, 5.351, 20.052], [9.31, 5.355, 18.378], [5.829, 6.67, 17.847], [8.972, 0.103, 21.957], [0.998, 0.102, 21.767], [6.247, 0.102, 21.757], [6.494, 7.072, 19.696], [10.083, 5.356, 22.242], [6.826, 6.211, 16.019], [5.209, 9.007, 14.598], [1.348, 9.111, 16.564], [2.196, 1.532, 15.646], [6.311, 3.127, 16.098], [7.951, 0.04, 16.012], [0.17, 0.796, 17.767], [5.112, 8.721, 19.957], [8.694, 6.464, 16.769], [1.505, 0.33, 16.666], [2.305, 1.742, 20.015], [9.074, 4.131, 13.673], [7.52, 4.399, 14.989], [8.089, 1.844, 16.103], [3.882, 10.454, 14.393], [5.093, 10.385, 11.552], [8.855, 3.064, 12.044], [5.151, 0.204, 18.314], [1.787, 5.234, 14.662], [5.277, 4.908, 16.122], [3.015, 2.115, 13.196], [7.921, 0.039, 17.793], [8.69, 9.571, 13.208]]}, "structure_after_r2SCAN": {"cell_angstrom": [10.5, 10.5, 29.0], "elements": "O O O O Si O Si O O O O O Si O O Si Si Si O Si Si O O O Si O Si O O Si O O O Si O O O O O Si Si O O Si O O O O O Si Si O O O O O O Si Si O Si O O O Si Si O O Si O O Si O O Hf Hf O O O O O O O O O Hf Hf O Hf O Hf Hf Hf Hf O O Hf O Hf O O O O O O O O Hf Hf O Hf Hf Hf O O O Hf O O O O O O Hf O Hf O O O O O O Hf Hf O O O Hf O O O O Hf Hf Zr Zr O O Zr Al O O O Al O Zr O O O O O O Zr O O O Zr", "tags": "10110000110111101011100100001110110111110001000101110100000011100101001011211212112221121211122221221211121222221122222121121111121221211112221211111111111111111111111", "positions_angstrom": [[3.158, 5.97, 10.619], [8.443, 6.073, 7.772], [4.984, 4.137, 11.132], [4.134, 8.37, 10.065], [9.724, 2.888, 8.253], [2.887, 0.908, 7.957], [4.263, 3.494, 6.925], [10.034, 6.24, 5.762], [0.765, 9.331, 10.078], [1.161, 1.045, 11.78], [4.219, 4.968, 6.258], [9.05, 6.346, 10.342], [3.808, 1.692, 9.013], [5.639, 6.265, 9.768], [7.214, 10.049, 14.564], [7.697, 0.242, 5.783], [3.958, 1.382, 14.502], [8.454, 5.959, 6.138], [6.932, 1.787, 10.875], [2.456, 2.034, 11.774], [3.503, 4.721, 11.587], [3.634, 6.554, 8.12], [2.22, 6.694, 5.956], [8.872, 0.509, 11.875], [1.938, 1.7, 6.871], [7.77, 4.581, 5.548], [6.352, 8.117, 6.042], [4.83, 7.526, 5.898], [7.056, 5.593, 11.9], [6.039, 0.543, 10.359], [7.406, 4.422, 9.61], [3.028, 2.708, 6.169], [8.922, 8.763, 8.865], [8.726, 5.315, 9.152], [8.655, 2.882, 7.065], [9.246, 1.928, 9.511], [4.779, 8.089, 12.698], [3.557, 5.161, 13.137], [3.279, 1.539, 10.498], [8.564, 1.837, 10.991], [7.491, 9.409, 8.426], [9.236, 10.458, 5.339], [0.541, 7.594, 7.856], [1.174, 9.887, 11.57], [6.641, 9.567, 5.31], [3.904, 3.24, 8.517], [10.012, 4.357, 8.888], [6.915, 9.808, 9.849], [6.643, 8.289, 7.625], [4.125, 6.817, 9.62], [6.246, 5.024, 10.603], [2.687, 9.478, 11.893], [7.672, 0.173, 7.417], [9.416, 6.054, 12.927], [0.144, 10.117, 7.624], [0.609, 8.67, 5.455], [5.844, 3.1, 6.754], [0.024, 8.908, 8.704], [0.727, 7.261, 6.256], [7.322, 1.73, 5.23], [8.364, 6.565, 11.797], [0.735, 3.7, 14.242], [2.271, 3.63, 11.483], [1.306, 0.767, 5.699], [0.179, 10.134, 5.994], [4.193, 9.049, 11.551], [0.671, 2.4, 7.672], [0.24, 9.203, 12.686], [3.73, 6.478, 6.522], [7.495, 7.1, 5.496], [5.257, 1.022, 9.031], [7.357, 3.101, 6.137], [5.856, 4.919, 19.742], [5.353, 2.12, 14.952], [8.231, 6.776, 23.095], [1.794, 3.097, 19.429], [3.206, 4.901, 16.313], [9.379, 1.527, 23.523], [8.444, 3.497, 17.652], [9.705, 3.278, 21.71], [8.527, 5.189, 19.494], [0.784, 6.714, 17.783], [4.128, 5.023, 23.521], [1.731, 3.274, 21.518], [1.692, 8.526, 23.476], [1.729, -0.21, 19.362], [9.594, 1.645, 17.85], [9.38, 8.525, 23.524], [7.181, 3.323, 19.37], [6.979, 3.279, 21.511], [10.838, 7.701, 15.958], [4.519, 1.497, 18.424], [1.901, 7.03, 19.419], [8.231, 3.276, 23.097], [4.134, 8.53, 23.52], [6.938, 8.528, 23.465], [5.57, 8.529, 21.99], [10.991, 3.314, 17.856], [10.822, 8.527, 22.001], [4.133, 1.527, 23.519], [4.77, 8.187, 16.166], [4.45, 3.276, 21.702], [5.949, 2.86, 17.731], [3.551, 3.448, 18.514], [11.121, 8.596, 19.875], [4.455, 6.777, 21.71], [1.142, 6.489, 14.722], [5.57, 1.528, 21.99], [8.234, -0.225, 23.097], [1.689, 1.528, 23.478], [10.822, 1.528, 22.002], [2.984, 3.275, 23.1], [7.38, 10.102, 19.332], [7.028, 7.366, 14.53], [9.703, 6.78, 21.705], [6.934, 5.027, 23.467], [2.984, 6.776, 23.101], [6.981, 6.775, 21.509], [1.733, 6.779, 21.516], [3.691, 6.582, 18.479], [4.454, -0.221, 21.703], [10.954, 1.531, 19.858], [8.008, 8.11, 12.008], [2.988, -0.224, 23.102], [9.512, 9.096, 15.196], [4.561, 8.584, 18.081], [8.302, 1.543, 19.416], [8.341, 8.367, 19.438], [5.787, 1.651, 19.93], [1.686, 5.031, 23.469], [3.355, -0.134, 17.733], [9.376, 5.029, 23.52], [5.567, 5.026, 21.992], [4.629, 4.987, 17.641], [6.938, 1.529, 23.464], [3.053, 8.721, 19.493], [0.896, 5.039, 19.784], [9.969, 5.058, 18.099], [6.38, 6.617, 17.648], [9.706, -0.224, 21.711], [1.732, -0.224, 21.521], [6.981, -0.224, 21.51], [7.214, 6.798, 19.464], [10.818, 5.03, 21.996], [7.337, 6.059, 15.819], [5.5, 8.78, 14.428], [1.76, 8.972, 16.079], [2.832, 1.538, 15.677], [6.928, 2.874, 15.852], [8.364, -0.252, 15.896], [0.843, 0.534, 17.564], [5.808, 8.425, 19.799], [9.213, 6.203, 16.571], [2.159, 0.105, 16.416], [2.991, 1.387, 19.742], [9.532, 4.163, 13.441], [8.061, 4.221, 14.817], [8.611, 1.535, 15.936], [4.244, 10.329, 14.371], [5.129, 10.397, 11.526], [9.009, 3.105, 11.898], [5.835, -0.187, 18.037], [2.28, 4.913, 14.61], [5.888, 4.678, 16.033], [3.332, 2.014, 13.141], [8.583, -0.258, 17.644], [8.835, 9.478, 13.094]]}, "run_times": ["melt and quench of 2 cells with the learned potential PET-MAD, 64 runs (167 atoms): 2,811 to 7,148 s each on 4 vCPUs (AMD EPYC, Intel Xeon).", "r²SCAN relaxation, 128 runs (167 atoms): 130 to 963 s each on 16 vCPUs (AMD EPYC, Intel Xeon).", "HSE06 single point, 4 runs (167 atoms): 444 to 1,041 s each on 16 vCPUs (AMD EPYC, Intel Xeon)."]}